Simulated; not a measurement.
{"material": "amorphous SiO₂/largely crystalline HfO₂ with an oxide layer of 50% Ce and 50% Dy", "family": "dipole layers between amorphous silica and largely crystalline hafnia", "design": {"dopant": "Ce", "codopant": "Dy", "share": 50}, "added_cations_1e14_per_cm2": {"Ce": 3.63, "Dy": 3.63}, "method": "Learned potentials made this structure. NEP89 quenched the two films, and PET-MAD relaxed them, and then, with every mass set to 25 u, melted the middle of the stack at 5000 K, held it at 3200 K for 4.5 ps, cooled it to 1400 K in 9 ps and then to 100 K, and relaxed it. r²SCAN in our DFT code at 500 eV (PAW, Γ point, dipole correction) then relaxed it for up to 12 steps, towards 0.12 eV/Å. Atoms tagged 0 stayed where the potentials put them, and those tagged 2 moved as one body. The undoped stacks' and crystalline oxides' values were calculated beforehand in our DFT code, with the same PAW files. A threshold shift is the vacuum step of a blank, which is the same stack with a layer of HfO₂, less this stack's. The learned potential is poor for open 4f shells, so it melted Y in place of Dy, and only the DFT relaxation tells the two apart. There Dy is trivalent, with its 4f electrons held in the core, so their levels are left out of the gap.", "check_against_measurements": "This method missed its check: for six elements, differences between mean shifts were 0.32 V off, where 0.25 was allowed and predicting no change gives 0.44. That supports a large change's direction, and not its size. The other quantities are unchecked. No measured shift was compared for Ce. Measured with Dy alone, in other stacks: about −0.25 V from a 1 nm cap, of which an unknown share reached the interface (Van Elshocht et al., Journal of Vacuum Science and Technology B 27, 209, 2009).", "limits": "There is no silicon channel, gate metal or fixed charge, and the layer was put at the interface by hand. The potentials have no explicit long-range electrostatics. PET-MAD's energies favour large dipoles more than r²SCAN's do, so it probably exaggerates differences between layers. The slab's free faces can set its gap. The melt's height is fixed by an assumed volume for each oxide, which the added thickness mostly repeats.", "note": "This is one small glass. Its step scatters from glass to glass by 0.6 to 1.2 V, depending on the layer, so only the mean of many is a prediction. A state's shares are as our DFT code divides it among the atoms, and another division would give other shares.", "caution": "Some of these results are doubtful; see the notes after them.", "zero_of_the_shifts": "The blank only adds HfO₂ to HfO₂, which should shift nothing, yet its vacuum step lies 0.26 ± 0.05 V from that of the stack with no layer, for an unknown cause. So the zero of these shifts is unsure by about that much, and those from the blank were mostly more negative than the measured ones.", "threshold_shift_of_all_cells_V": {"mean": -0.493, "standard_error": 0.064, "cells": 121, "mean_from_the_stack_with_no_layer": -0.224}, "r2SCAN": {"vacuum_step_hafnia_less_silica_eV": -0.412, "slab_gap_eV": 1.188, "highest_filled_state_shares": {"O": 0.95, "Si": 0.0, "Hf": 0.04, "Dy": 0.0, "Ce": 0.0}, "lowest_empty_state_shares": {"O": 0.03, "Si": 0.0, "Hf": 0.0, "Dy": 0.0, "Ce": 0.97}, "threshold_shift_V": -0.818, "largest_force_left_eV_per_angstrom": 0.092, "dopants": {"Ce": {"effective_coordination_number": 4.82, "oxygen_bond_angstrom": 2.241, "share_of_its_oxygens_on_Si": 0.31, "share_of_its_oxygens_on_Hf": 0.62}, "Dy": {"effective_coordination_number": 4.94, "oxygen_bond_angstrom": 2.236, "share_of_its_oxygens_on_Si": 0.58, "share_of_its_oxygens_on_Hf": 0.47}}, "Si_O_Si_bridges": 38, "oxygens_on_one_Si": 19, "O_O_bonds": 0}, "structure_from_the_learned_potentials": {"cell_angstrom": [10.5, 10.5, 30.0], "elements": "O Si O O Si Si O O O O O Si O Si O Si O O Si O O O O Si Si O Si O Si O Si O O O Si Si O O Si O O O Si O Si O Si Si Si O O O Si Si O O O Si O O O O O O O Si O O O O O O O O O Hf Hf O O O O O O O O Hf O O O O O O O Hf O O O O O O Hf Hf O O O O Hf O Hf Hf O O O Hf Hf O O O O Hf O O O Hf O Hf O O O Hf Hf Hf O Hf O Hf O Hf Hf Hf Hf O O Hf O Dy O O O Dy O O Ce O O Dy Ce O O O O Ce O Dy Ce O", "tags": "1000001100100110001011011011110010101011100100010011000011100010000010102122111222221221122212122111122111111221111212211121222222222211112211111111111111111111111111", "positions_angstrom": [[8.456, 9.439, 9.98], [5.124, 1.172, 6.522], [5.323, 3.706, 8.86], [8.865, 1.651, 6.224], [7.66, 2.62, 6.743], [10.136, 1.412, 7.195], [6.321, 7.755, 9.905], [3.79, 0.437, 10.591], [8.237, 4.099, 6.491], [4.528, 6.225, 8.866], [4.459, 8.472, 13.76], [8.641, 9.618, 8.351], [7.549, 8.554, 5.5], [5.169, 0.599, 11.387], [0.657, 0.344, 12.727], [0.167, 6.698, 8.886], [8.772, 8.165, 7.649], [3.753, 8.69, 9.327], [2.844, 9.967, 9.712], [9.89, 0.076, 8.073], [9.696, 4.308, 10.364], [8.375, 1.74, 17.22], [0.75, 8.021, 8.089], [4.635, 7.239, 14.879], [4.872, 10.016, 14.136], [2.434, 0.303, 8.385], [7.196, 8.718, 10.85], [0.202, 3.613, 15.891], [0.818, 1.895, 12.485], [3.414, 4.441, 10.353], [5.025, 7.752, 8.91], [9.002, 6.321, 5.681], [5.973, 1.824, 10.624], [10.246, 2.674, 8.223], [7.229, 3.489, 13.785], [6.013, 2.256, 9.056], [0.438, 1.994, 10.791], [3.163, 4.462, 7.462], [10.304, 3.025, 9.793], [7.646, 4.351, 12.489], [6.222, 9.874, 11.324], [3.552, 1.296, 6.141], [1.809, 5.321, 7.16], [3.999, 0.03, 15.365], [9.44, 5.14, 6.709], [1.423, 5.681, 8.713], [2.34, 0.419, 6.776], [0.861, 6.501, 13.801], [8.935, 7.883, 6.041], [7.305, 10.165, 7.627], [1.573, 9.432, 10.454], [3.844, 7.696, 16.229], [4.047, 4.688, 8.854], [1.264, 8.144, 6.54], [5.156, 1.198, 8.159], [0.493, 4.634, 6.44], [7.936, 7.948, 12.056], [9.944, 3.781, 14.501], [7.545, 1.909, 13.985], [9.471, 5.82, 8.187], [0.996, 1.225, 6.37], [10.416, 8.448, 5.637], [1.383, 6.779, 15.259], [2.024, 6.709, 6.294], [6.22, 2.295, 6.031], [6.49, 9.203, 6.579], [7.465, 2.416, 8.348], [5.609, 8.139, 7.434], [10.193, 7.116, 10.351], [2.268, 9.375, 6.253], [2.167, 2.79, 12.672], [5.518, 10.246, 5.844], [4.33, 5.091, 24.45], [3.0, 1.199, 20.376], [6.814, 10.34, 22.683], [8.289, 3.34, 24.069], [6.677, 8.584, 18.693], [3.121, 2.698, 16.326], [8.469, 1.969, 20.24], [1.564, 3.337, 22.684], [4.332, 8.589, 24.447], [6.811, 3.341, 22.687], [9.536, 3.349, 22.482], [4.332, 1.59, 24.447], [6.46, 9.905, 14.515], [5.699, 5.091, 22.977], [4.289, 10.342, 22.49], [7.356, 9.945, 19.974], [5.369, 7.093, 18.685], [1.564, 6.837, 22.686], [1.89, 1.585, 24.497], [9.584, 1.592, 24.436], [0.378, 1.368, 20.82], [0.451, 5.087, 22.969], [8.601, 7.589, 18.632], [7.144, 8.591, 24.498], [1.889, 5.085, 24.499], [8.944, 4.074, 18.836], [9.076, 7.216, 16.028], [8.376, 4.068, 14.94], [1.644, 3.805, 17.304], [0.454, 8.586, 22.966], [4.286, 6.842, 22.491], [4.653, 4.992, 20.621], [10.022, 10.37, 18.67], [1.495, 3.245, 19.187], [9.124, 0.063, 20.439], [2.434, 6.672, 19.242], [7.572, 0.779, 15.635], [0.454, 1.586, 22.966], [7.145, 1.589, 24.497], [10.307, 5.188, 13.73], [5.147, 10.285, 18.444], [9.492, 8.986, 17.183], [4.602, 10.348, 20.382], [1.89, 8.588, 24.497], [0.483, 5.581, 17.706], [6.813, 6.84, 22.687], [1.567, 10.338, 22.681], [4.149, 6.931, 20.206], [5.458, 8.515, 20.854], [2.274, 0.405, 17.861], [9.582, 5.092, 24.443], [10.172, 3.284, 20.236], [9.584, 8.588, 24.438], [8.29, 6.838, 24.07], [4.284, 3.345, 22.492], [9.537, 6.841, 22.482], [7.142, 5.09, 24.5], [3.035, 3.336, 24.076], [8.29, 10.338, 24.067], [5.701, 1.589, 22.976], [9.54, 10.341, 22.482], [3.036, 10.336, 24.073], [0.254, 8.93, 20.762], [4.005, 0.946, 17.079], [5.666, 3.734, 14.154], [3.916, 3.062, 20.332], [3.036, 6.836, 24.076], [5.702, 8.59, 22.975], [1.564, 10.385, 19.604], [0.27, 5.065, 20.886], [6.742, 4.432, 17.297], [2.203, 6.997, 17.104], [4.049, 5.79, 14.346], [10.443, 9.143, 11.618], [1.931, 6.042, 12.662], [6.227, 7.002, 15.133], [0.821, 8.297, 17.823], [7.887, 8.194, 14.466], [4.63, 2.831, 18.515], [10.29, 7.57, 13.175], [3.422, 4.536, 12.519], [3.03, 9.092, 20.1], [3.106, 5.124, 17.12], [0.27, 6.96, 19.743], [7.05, 2.445, 18.559], [5.9, 1.797, 16.482], [4.765, 0.647, 12.941], [10.167, 2.66, 13.375], [9.144, 9.92, 15.365], [8.77, 5.424, 17.149], [7.415, 9.444, 17.077], [9.092, 5.804, 11.837], [4.908, 4.097, 16.22], [5.473, 1.765, 20.814]]}, "structure_after_r2SCAN": {"cell_angstrom": [10.5, 10.5, 30.0], "elements": "O Si O O Si Si O O O O O Si O Si O Si O O Si O O O O Si Si O Si O Si O Si O O O Si Si O O Si O O O Si O Si O Si Si Si O O O Si Si O O O Si O O O O O O O Si O O O O O O O O O Hf Hf O O O O O O O O Hf O O O O O O O Hf O O O O O O Hf Hf O O O O Hf O Hf Hf O O O Hf Hf O O O O Hf O O O Hf O Hf O O O Hf Hf Hf O Hf O Hf O Hf Hf Hf Hf O O Hf O Dy O O O Dy O O Ce O O Dy Ce O O O O Ce O Dy Ce O", "tags": "1000001100100110001011011011110010101011100100010011000011100010000010102122111222221221122212122111122111111221111212211121222222222211112211111111111111111111111111", "positions_angstrom": [[8.425, 9.481, 9.974], [5.124, 1.172, 6.522], [5.323, 3.706, 8.86], [8.865, 1.651, 6.224], [7.66, 2.62, 6.743], [10.136, 1.412, 7.195], [6.326, 7.764, 9.886], [3.794, 0.485, 10.517], [8.237, 4.099, 6.491], [4.528, 6.225, 8.866], [4.302, 8.563, 13.556], [8.641, 9.618, 8.351], [7.549, 8.554, 5.5], [5.143, 0.644, 11.348], [0.56, 0.35, 12.757], [0.167, 6.698, 8.886], [8.772, 8.165, 7.649], [3.753, 8.69, 9.327], [2.841, 9.966, 9.709], [9.89, 0.076, 8.073], [9.668, 4.323, 10.35], [8.242, 1.851, 17.002], [0.75, 8.021, 8.089], [4.497, 7.331, 14.666], [4.701, 10.088, 14.019], [2.434, 0.303, 8.385], [7.157, 8.763, 10.824], [-0.049, 3.725, 15.778], [0.699, 1.892, 12.476], [3.372, 4.403, 10.31], [5.025, 7.752, 8.91], [9.002, 6.321, 5.681], [5.995, 1.846, 10.62], [10.246, 2.674, 8.223], [7.007, 3.524, 13.548], [6.013, 2.256, 9.056], [0.344, 1.965, 10.783], [3.163, 4.462, 7.462], [10.258, 3.029, 9.791], [7.436, 4.418, 12.278], [6.171, 9.9, 11.309], [3.552, 1.296, 6.141], [1.809, 5.321, 7.16], [3.784, 0.075, 15.221], [9.44, 5.14, 6.709], [1.423, 5.681, 8.713], [2.34, 0.419, 6.776], [0.731, 6.445, 13.669], [8.935, 7.883, 6.041], [7.305, 10.165, 7.627], [1.587, 9.444, 10.486], [3.702, 7.769, 16.005], [4.047, 4.688, 8.854], [1.264, 8.144, 6.54], [5.156, 1.198, 8.159], [0.493, 4.634, 6.44], [7.882, 7.987, 12.024], [9.703, 3.812, 14.375], [7.33, 1.941, 13.694], [9.471, 5.82, 8.187], [0.996, 1.225, 6.37], [10.416, 8.448, 5.637], [1.28, 6.672, 15.119], [2.024, 6.709, 6.294], [6.22, 2.295, 6.031], [6.49, 9.203, 6.579], [7.465, 2.416, 8.348], [5.609, 8.139, 7.434], [10.14, 7.153, 10.313], [2.268, 9.375, 6.253], [2.044, 2.776, 12.668], [5.518, 10.246, 5.844], [4.187, 5.31, 24.205], [2.889, 1.426, 20.153], [6.671, 10.559, 22.437], [8.146, 3.559, 23.824], [6.561, 8.767, 18.506], [2.984, 2.873, 16.078], [8.352, 2.164, 20.037], [1.421, 3.556, 22.438], [4.189, 8.808, 24.202], [6.668, 3.56, 22.442], [9.394, 3.568, 22.237], [4.189, 1.809, 24.202], [6.278, 9.967, 14.412], [5.556, 5.31, 22.732], [4.146, 10.561, 22.245], [7.19, 10.287, 19.658], [5.249, 7.276, 18.458], [1.421, 7.056, 22.441], [1.747, 1.804, 24.252], [9.441, 1.811, 24.19], [0.241, 1.564, 20.582], [0.308, 5.306, 22.724], [8.482, 7.792, 18.477], [7.001, 8.81, 24.253], [1.746, 5.304, 24.254], [8.786, 4.237, 18.645], [8.933, 7.349, 15.879], [8.12, 4.068, 14.747], [1.493, 3.936, 17.096], [0.311, 8.805, 22.721], [4.143, 7.061, 22.246], [4.536, 5.204, 20.38], [9.908, 10.549, 18.45], [1.347, 3.402, 18.961], [8.991, 0.255, 20.211], [2.307, 6.876, 19.046], [7.41, 0.899, 15.426], [0.311, 1.805, 22.72], [7.002, 1.808, 24.252], [10.056, 5.23, 13.624], [4.975, 10.46, 18.197], [9.373, 9.168, 16.996], [4.491, 10.563, 20.148], [1.747, 8.807, 24.252], [0.351, 5.711, 17.546], [6.67, 7.059, 22.442], [1.424, 10.557, 22.435], [4.034, 7.14, 19.986], [5.382, 8.734, 20.584], [2.105, 0.617, 17.657], [9.44, 5.311, 24.198], [10.036, 3.485, 20.032], [9.441, 8.808, 24.193], [8.147, 7.057, 23.825], [4.141, 3.564, 22.247], [9.394, 7.06, 22.236], [6.999, 5.309, 24.255], [2.892, 3.555, 23.831], [8.147, 10.558, 23.822], [5.558, 1.808, 22.73], [9.397, 10.56, 22.236], [2.894, 10.555, 23.828], [0.124, 9.149, 20.527], [3.837, 1.107, 16.866], [5.442, 3.778, 13.921], [3.801, 3.272, 20.101], [2.893, 7.055, 23.831], [5.559, 8.81, 22.73], [1.448, 10.613, 19.425], [0.138, 5.27, 20.643], [6.608, 4.545, 17.129], [2.078, 7.106, 16.938], [3.915, 5.891, 14.123], [10.404, 9.175, 11.6], [1.754, 5.876, 12.542], [6.077, 7.056, 14.916], [0.667, 8.416, 17.558], [7.737, 8.301, 14.349], [4.501, 3.009, 18.263], [10.255, 7.592, 13.07], [3.361, 4.478, 12.492], [2.916, 9.306, 19.883], [2.977, 5.241, 16.981], [0.125, 7.166, 19.552], [6.917, 2.531, 18.377], [5.752, 1.916, 16.256], [4.656, 0.755, 12.867], [10.01, 2.679, 13.288], [8.994, 10.05, 15.16], [8.665, 5.547, 16.975], [7.27, 9.582, 16.858], [8.95, 5.856, 11.73], [4.791, 4.245, 16.087], [5.362, 1.992, 20.549]]}, "notes_on_the_results": {"known_limit": "Where our DFT code holds a lanthanide's 4f shell in the core, it uses pslibrary's PAW files with an added f projector. That projector was set by agreement with VASP, so a repeat in VASP isn't wholly independent. "}, "run_times": ["melt and quench of 2 cells with the learned potential PET-MAD, 64 runs (166 atoms): 2,069 to 6,482 s each on 4 vCPUs (AMD EPYC, Intel Xeon).", "r²SCAN relaxation in our DFT code, 128 runs (166 atoms): 449 to 12,205 s each on 16 vCPUs (AMD EPYC, Intel Xeon).", "HSE06 single point in our DFT code, 3 runs (166 atoms): 586 to 864 s each on 16 vCPUs (AMD EPYC, Intel Xeon)."]}